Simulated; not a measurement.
{"formula": "CsNaMoBr6", "space_group": "P312", "property": "refractive index and optical absorption", "method": {"name": "r²SCAN+U+rVV10 by independent particles, moved to HSE06's gap, without excitons, local fields, phonons or spin–orbit coupling", "program": "dft", "known_error": "We have no test on magnets, and in our tests on 54 other crystals with direct gaps over 1.2 eV, it missed the refractive index measured below the gap by 3% on average."}, "notes": ["In a magnet one shift for all transitions is crude, and those within an ion's own shell, which colour many such crystals, are missing.", "The onsets share the error of HSE06's gap. In our one test on a magnet of a 4d or 5d metal HSE06's gap was about 2 eV wider than the measured one, and in 44 magnetic insulators of 3d metals it missed by 0.7 eV on average.", "Coordinates of k are in the reciprocal axes of the conventional cell.", "The remaining notes are on the crystal's structure and ground state.", "r²SCAN+U+rVV10 can choose the wrong magnetic order, or give one to a crystal that really has none."], "caution": "The crystal's structure or ground state is in some doubt; see the notes after the results.", "structure": {"cell": {"a": 7.111, "c": 7.902}, "sites": [["Cs", "1a", 0, 0, 0], ["Na", "1d", "1/3", "2/3", 0.5], ["Mo", "1f", "2/3", "1/3", 0.5], ["Br", "6l", 0.3776, 0.0366, 0.6884]], "relaxed_in": "r²SCAN+U+rVV10 (U = 2.7 eV on Mo)", "starting_structure": "a calculated one from the Alexandria database"}, "values": {"refractive_index_at_long_wavelengths": 1.9, "electronic_permittivity": 3.61, "refractive_index_at_589_nm": 2.04, "refractive_index_at_589_nm_by_polarisation": {"across c": 1.97, "along c": 2.17}, "birefringence_at_long_wavelengths": 0.033, "birefringence_at_589_nm": 0.194, "abbe_number": null, "onset_of_direct_absorption_at_1_per_μm_eV": 1.46, "onset_above_band_gap_eV": 0.22, "onset_of_direct_absorption_at_10_per_μm_eV": 2.36, "direct_absorption_at_589_nm_per_μm": 3.2, "efficiency_of_an_ideal_solar_cell_0.5_μm_thick_by_direct_absorption_percent": 24.1}, "ground_state": {"method": "r²SCAN+U+rVV10", "program": "dft", "energy_above_hull_meV_per_atom": 108, "magnetic_order": "ferromagnetic", "kind_of_order_is_decided_in_this_method": false}, "notes_on_the_results": {"notes": ["Every transition is moved up by 0.41 eV, which makes the least direct gap 1.43 eV, as in HSE06. The band gap in HSE06 is 1.24 eV, and without phonons nothing is absorbed between the two.", "The transition across r²SCAN+U+rVV10's least direct gap, at a point near k = (0, 0, 0.1), is weak: its Kane energy 2|p|²/m is 0.03 eV, as a mean over polarisations (0.04 across c and 0.00 along c). The first transition at that point whose mean Kane energy is 1 eV or more lies 2.82 eV higher.", "Some polarisation reaches 1 per μm at 1.45 eV, and at 1.78 eV all of them do, a spread of 0.33 eV. By axis, it is first reached at 1.45 eV across c and 1.78 eV along c.", "Up to 8 eV, the mean ε₂, smoothed by 0.1 eV, has 6 peaks, of which the lowest in energy and the most prominent are 0.75 at 1.7 eV, 1.5 at 2.4 eV, 3.8 at 4.6 eV and 3.8 at 5.9 eV.", "Light of 589 nm lies above the direct gap, so the index there is the real part of a complex one, which we haven't tested and which can change fast with the wavelength. The mean index doesn't rise from 656 nm to 486, where it is 1.94 and 1.71, so it has no Abbe number.", "Sunlight (AM1.5G) offers 38.1 mA/cm² above the band gap of 1.24 eV, of which a film 500 nm thick on a mirror, with no reflection at its front, absorbs 27.9 by direct transitions. With only the radiative loss of a perfect absorber with that gap, a film's efficiency would be 24.1%.", "The remaining notes are on the crystal's structure and ground state.", "The magnetic order is undecided, since the lowest states are too close to rank with confidence. The spins lie 7.1 Å or more apart and hardly couple, so they would be paramagnetic at all but the lowest temperatures.", "The gap depends on the order: in r²SCAN+U+rVV10 and on the same k-points, another state, with opposed spins and no net moment, has a gap that is 0.06 eV wider.", "The gap in r²SCAN+U+rVV10 may be too narrow, but a U on Mo or W can also open a gap in a crystal that is really a metal."]}, "run_times": {"this_property": ["HSE06 single point with band energies, 2 runs (9 atoms, 3×3×3 k-mesh, bands at 5 k-points, spin-polarised): 53 to 62 s each on 16 vCPUs (Intel Xeon).", "PBEsol+U single point, 2 runs (9 atoms, 2×2×2 k-mesh, spin-polarised): 7 to 9 s each on 4 vCPUs (Intel Xeon).", "PBEsol+U search for the lowest filling of the orbitals (9 atoms, 2×2×2 k-mesh, spin-polarised, light settings): 53 s on 4 vCPUs (Intel Xeon).", "r²SCAN+U+rVV10 single point with independent-particle optics (9 atoms, 150 k-points, 75-point k-mesh for the optics, 102 bands, k·p interpolation between the k-points, spin-polarised): 54 s on 16 vCPUs (Intel Xeon).", "r²SCAN+U+rVV10 single point with independent-particle optics (9 atoms, 150 k-points, 1 k-point for the optics, 22 empty bands, spin-polarised): 38 s on 16 vCPUs (Intel Xeon).", "Together these used 60 vCPU-minutes."]}}